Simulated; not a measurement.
{"formula": "CaPrO(BO3)", "space_group": "Pnma", "property": "band gap", "method": {"name": "HSE06, without phonons or spin–orbit coupling", "program": "our DFT code", "known_error": "In our tests on crystals other than halides to which it gave 4 to 6 eV, HSE06 missed 14 measured band gaps by 0.4 eV on average, nearly always too narrow, and 28 edges of absorption by as much, either way."}, "notes": ["Real 4f levels can lie within the gap, and absorb light below it.", "The remaining notes are on the crystal's structure and ground state.", "Pr is calculated as trivalent, with its 4f electrons held in the core, so their moment and levels are left out. Its PAW file is pslibrary's, regenerated with an added f projector that was set by agreement with VASP.", "Pr's filled 4f level can really lie above the anions' bands, and narrow the gap greatly. Pr₂O₃'s measured optical gap is 3.9 eV (quoted by Boust et al., arXiv:2110.00400), while in our test HSE06 gave 5.3 with Pr's 4f shell frozen."], "structure": {"cell": {"a": 10.588, "b": 3.749, "c": 9.992}, "sites": [["Ca", "4c", 0.0791, 0.25, 0.185], ["Pr", "4c", 0.1234, 0.25, 0.5857], ["B", "4c", 0.1924, 0.25, 0.8708], ["O", "4c", 0.0648, 0.25, 0.837], ["O", "4c", 0.2282, 0.25, 0.0041], ["O", "4c", 0.2816, 0.25, 0.7681], ["O", "4c", 0.5009, 0.25, 0.1116]], "relaxed_in": "r²SCAN", "starting_structure": "a guess, made by putting other elements into another crystal's structure, and relaxing or resizing it with learned potentials"}, "values": {"band_gap_eV": 5.52, "gap_type": "direct", "valence_top_at": "Γ", "conduction_bottom_at": "Γ", "least_direct_gap_eV": 5.52}, "ground_state": {"method": "r²SCAN", "program": "our DFT code", "energy_above_hull_meV_per_atom": 21, "band_gap_eV": 4.41, "magnetic_order_without_4f_moments": "none"}, "run_times": {"this_property": ["Our DFT code, HSE06 single point with band energies (28 atoms, 12 k-points, bands at 4 k-points): 2.2 min on 16 vCPUs (Intel Xeon)."]}}